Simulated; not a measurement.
{"formula": "Ba3SrSn2O6", "space_group": "P-3m1", "property": "phonon spectrum", "method": {"name": "harmonic phonons by finite displacements in r²SCAN", "program": "Our DFT code for the forces and phonopy 4.13 for the interpolation, with our own scripts for the force constants and sums", "known_error": "In our tests of r²SCAN, 11 of 136 crystals with a measured structure had an imaginary mode, and in 7 crystals whose lowest mode was at 20i to 73i cm⁻¹, VASP's lay within 9 cm⁻¹ of it."}, "notes": ["The force constants are from frozen waves at 4 distinct wavevectors, on a superlattice that is at least 12 Å across.", "The LO–TO splitting is from Born charges and ε∞ found by perturbation theory in our DFT code with r²SCAN.", "The zone's boundary is listed only where a wave doubles the cell.", "The dispersion's lines are in the reciprocal axes of the conventional cell, and run from Γ up to the wave that doubles the primitive cell. A point with * is interpolated, which is least sure for the lowest branches, and can make a real mode imaginary. At ζ = 0 the longitudinal modes have their shift for that direction.", "A negative frequency is an imaginary one.", "The values leave out spin–orbit coupling.", "The remaining notes are on the crystal's structure and ground state.", "The gap in r²SCAN is typically 20 to 30% too narrow, by our tests."], "caution": "Some of these results are doubtful; see the notes after them.", "structure": {"cell": {"a": 6.256, "c": 7.099}, "sites": [["Ba", "1a", 0, 0, 0], ["Ba", "2d", "1/3", "2/3", 0.3818], ["Sr", "1b", 0, 0, 0.5], ["Sn", "2d", "1/3", "2/3", 0.8617], ["O", "6i", 0.1772, 0.8228, 0.7043]], "relaxed_in": "r²SCAN", "starting_structure": "a calculated one from the Alexandria database"}, "values": {"has_imaginary_modes": true, "most_imaginary_frequency_cm-1": -126, "most_imaginary_at": "A", "highest_frequency_cm-1": 681, "optical_frequencies_at_gamma_cm-1": [-124, -100, -20, -20, -10, -10, 87, 87, 88, 96, 100, 100, 128, 128, 133, 133, 135, 166, 194, 194, 219, 245, 245, 271, 271, 294, 377, 553, 553, 560, 560, 627, 681], "frequencies_at_zone_boundary_cm-1": {"A": [-126, -98, -48, -48, -4, -4, 61, 61, 67, 67, 85, 99, 99, 106, 111, 127, 127, 133, 143, 143, 156, 194, 194, 221, 249, 249, 268, 268, 368, 400, 555, 555, 558, 558, 662, 681], "L": [-83, -40, 19, 23, 50, 68, 75, 75, 83, 96, 99, 108, 112, 115, 121, 124, 141, 144, 146, 163, 181, 192, 196, 224, 225, 255, 256, 273, 338, 353, 553, 560, 568, 620, 629, 659], "M": [-69, -60, -11, 29, 46, 62, 65, 77, 83, 88, 90, 101, 105, 110, 111, 114, 123, 142, 156, 167, 188, 189, 214, 225, 231, 251, 266, 271, 334, 343, 554, 559, 560, 629, 641, 658]}, "dispersion_cm-1": {"(ζ, 0, 0)": {"ζ = 0": [-124, -100, -20, -10, -10, 0, 0, 0, 59, 87, 88, 96, 100, 100, 108, 128, 133, 133, 135, 166, 166, 194, 208, 219, 245, 269, 271, 271, 294, 377, 553, 560, 560, 619, 627, 681], "ζ = 1/4*": [-98, -75, -17, 13, 26, 50, 59, 61, 65, 86, 89, 90, 102, 104, 109, 122, 122, 144, 147, 156, 182, 193, 214, 217, 239, 263, 263, 272, 311, 365, 554, 560, 560, 625, 631, 672], "ζ = 1/2": [-69, -60, -11, 29, 46, 62, 65, 77, 83, 88, 90, 101, 105, 110, 111, 114, 123, 142, 156, 167, 188, 189, 214, 225, 231, 251, 266, 271, 334, 343, 554, 559, 560, 629, 641, 658]}, "(ζ, ζ, 0)": {"ζ = 0": [-124, -100, -20, -10, -10, 0, 0, 0, 59, 87, 88, 96, 100, 100, 108, 128, 133, 133, 135, 166, 166, 194, 208, 219, 245, 269, 271, 271, 294, 377, 553, 560, 560, 619, 627, 681], "ζ = 1/3*": [-49, -49, 31, 57, 57, 62, 71, 81, 81, 86, 90, 90, 98, 115, 115, 117, 130, 130, 166, 166, 191, 194, 194, 213, 231, 266, 266, 276, 336, 336, 554, 554, 562, 637, 637, 655], "ζ = 1/2": [-69, -60, -11, 29, 46, 62, 65, 77, 83, 88, 90, 101, 105, 110, 111, 114, 123, 142, 156, 167, 188, 189, 214, 225, 231, 251, 266, 271, 334, 343, 554, 559, 560, 629, 641, 658]}, "(0, 0, ζ)": {"ζ = 0": [-124, -100, -20, -20, -10, -10, 0, 0, 0, 87, 87, 95, 96, 100, 100, 128, 128, 133, 133, 154, 166, 194, 194, 229, 245, 245, 271, 271, 377, 392, 553, 553, 560, 560, 666, 681], "ζ = 1/4*": [-125, -99, -41, -41, -10, -10, 42, 42, 53, 80, 80, 100, 100, 102, 103, 126, 126, 139, 139, 145, 162, 194, 194, 225, 247, 247, 270, 270, 372, 397, 554, 554, 559, 559, 664, 681], "ζ = 1/2": [-126, -98, -48, -48, -4, -4, 61, 61, 67, 67, 85, 99, 99, 106, 111, 127, 127, 133, 143, 143, 156, 194, 194, 221, 249, 249, 268, 268, 368, 400, 555, 555, 558, 558, 662, 681]}}, "density_of_states": {"bin_width_cm-1": 40, "percent_of_modes": [5, 11, 19, 12, 9, 6, 9, 0, 4, 1, 0, 0, 0, 6, 4, 4, 4, 0], "percent_imaginary": 6.9}, "mean_frequency_cm-1": null, "zero_point_energy_meV_per_atom": null, "vibrational_entropy_J_per_K_mol_atoms": null, "isochoric_heat_capacity_J_per_K_mol_atoms": null}, "ground_state": {"method": "r²SCAN", "program": "our DFT code", "energy_above_hull_meV_per_atom": 14, "magnetic_order": "none"}, "notes_on_the_results": {"notes": ["There are imaginary modes at 4 of the 4 wavevectors that were calculated. The lowest calculated mode is 126i cm⁻¹ at A. It has 100% of its kinetic energy on O, and moves the atoms mostly perpendicular to c. O moves furthest. So the crystal would distort at 0 K, unless zero-point motion prevents it. Heat can make such a structure stable, which harmonic phonons can't show.", "The optical frequencies at Γ are without the shift of the longitudinal modes, which takes none above the highest.", "The sums over the modes don't count as values, since they need every mode to be real. With every imaginary mode, which is 6.9% of all, taken as a real one of the same size, the sums over the zone give a mean frequency of 220 cm⁻¹, a zero-point energy of 40.9 meV per atom, and at 298 K an entropy of 34.4 and a heat capacity of 21.9 J/(K·mol of atoms). The lowest gap in the spectrum runs from 279 to 294 cm⁻¹."]}, "run_times": {"this_property": ["Our DFT code, r²SCAN single point (12 atoms, 144 k-points): 10 s on 4 vCPUs (AMD EPYC).", "Our DFT code, r²SCAN single point, 41 runs: from 10 s (12 atoms, 144 k-points) to 28 s (24 atoms, 72 k-points) on 16 vCPUs (AMD EPYC), summing to 13 min.", "Our DFT code, r²SCAN DFPT permittivity and Born charges with their ground state (12 atoms, 100 k-points, further k-points of its own for the field's response): 21 s on 4 vCPUs (AMD EPYC 9R45).", "phonopy, phonon spectrum and thermal properties from given force constants (12 atoms): 3 s on 4 vCPUs (AMD EPYC).", "phonopy, phonon density of states from given force constants (12 atoms): 2 s on 4 vCPUs (AMD EPYC).", "phonopy, phonon dispersion from given force constants (12 atoms): 2 s on 4 vCPUs (AMD EPYC).", "Together these used 3.4 vCPU-hours."]}}